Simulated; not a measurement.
{"formula": "La5Sn3", "space_group": "I4/mcm", "property": "surface energy and work function", "of": {"face": "(2 1 1)", "termination": "La, with La at 0.30 Å and La at 0.45 Å beneath it as cut"}, "method": {"name": "r²SCAN on a slab", "program": "dft", "known_error": "In our r²SCAN tests on four faces of Fe and Ni, work functions were 0.25 to 1.0 eV too low, and Fe's mean surface energy matched measurement; other magnets' are untested."}, "notes": ["The slab was started in the crystal's magnetic order, and no other was tried at the face.", "The surface stress is rough: in our test on one face of a metal, it went from 0.8 to 1.9 N/m with the mesh and the thickness.", "The moments are sizes, for each element's outermost atoms, however deep those lie. Each is within a sphere whose radius is about 0.4 of its atom's shortest bond, so a change in that bond at the face changes the value by that alone.", "The cut breaks 16.9 La–La (3.24 to 4.14 Å), 16.1 La–Sn (3.33 to 3.74 Å) and 0.8 Sn–Sn (3.24 Å) bonds per nm², for the two new faces together.", "The slab is bare and stoichiometric. A learned potential (PET-OMat) chose its cut and starting positions, from which r²SCAN relaxed it. A reconstruction may have been missed, and no other thickness was tried.", "The values leave out spin–orbit coupling.", "The remaining notes are on the crystal's structure and ground state.", "r²SCAN can give a metal moments that are too large, or that the real one lacks, and can choose the wrong order."], "values": {"surface_energy_J_per_m2": 0.83, "work_function_eV": 2.63, "tensile_surface_stress_averaged_over_directions_N_per_m": 1.2, "outer_atoms_move_out_from_slab_middle_A": {"La": -0.44}, "moment_within_spheres_of_topmost_atoms_μB": {"La": 0.42}, "their_moment_within_spheres_in_the_crystal_μB": {"La": 0.3}}, "structure": {"cell": {"a": 12.849, "c": 6.47}, "sites": [["La", "4b", 0, 0.5, 0.25], ["La", "16k", 0.0833, 0.2152, 0], ["Sn", "4a", 0, 0, 0.25], ["Sn", "8h", 0.1602, 0.6602, 0]], "relaxed_in": "r²SCAN", "starting_structure": "a calculated one from the Materials Project", "slab": {"atoms": 48, "thickness_A": 12.9, "surface_cell": {"a": 9.64, "b": 13.29, "gamma": 104.2}}}, "ground_state": {"method": "r²SCAN", "program": "dft", "energy_above_hull_meV_per_atom": 0, "magnetic_order": "ferromagnetic"}, "notes_on_the_results": {"notes": ["Another cut of this face gives 0.83 J/m²."]}, "run_times": {"this_property": ["The learned potential PET-OMat, first guess at the structure, which DFT may not use (16 atoms): 9 s on 4 vCPUs (AMD EPYC).", "The learned potential PET-OMat, screening and relaxations of candidate slabs, 3 runs (at most 96 atoms): from 42 s (1 face) to 4.5 min (12 faces) on 16 vCPUs, summing to 6.4 min.", "r²SCAN relaxation in a fixed cell, 5 runs (spin-polarised, cell with vacuum): from 3.0 min (32 atoms, 18 k-points, 6 steps) to 18 min (64 atoms, 12 k-points, 7 steps) on 16 vCPUs (AMD EPYC), summing to 37 min.", "r²SCAN single point, 9 runs (spin-polarised): from 3.0 min (32 atoms, 45 k-points, cell with vacuum) to 11 min (64 atoms, 27 k-points, cell with vacuum) on 16 vCPUs (AMD EPYC), summing to 51 min.", "Together these used 25 vCPU-hours.", "These runs were for 5 cuts of its faces together."]}}